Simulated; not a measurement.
{"formula": "HfZr2CoCu2Al3", "space_group": "Amm2", "property": "orbital make-up of the electronic states", "method": {"name": "r²SCAN, with Löwdin's projections of the states", "program": "our DFT code", "known_error": "In our tests on 61 crystals, our DFT code and VASP agreed within 0.05 eV on a centre and 1 point on a share nine times in ten, but another choice of orbitals often changes a share by 10 to 60% of itself, and typically moves a centre by 0.1 eV, or by 0.3 for an early metal's d and 0.7 for a metal's p."}, "notes": ["Our DFT code projects the states on free atoms' orbitals, made orthogonal by Löwdin's method, and our own script averages over energy, so counts and shares are approximate.", "A shell's centre is the mean energy of the middle 80% of its filled states, over all its element's atoms, and its marks are the means around their 10% and 90% points. Its count includes its share of the bonds, so a formally empty shell has one too.", "Energies are from the Fermi level, and states are counted down to −12 eV, or −17 for Hf 5d, Zr 4d and Al 3p. A shell may have gaps between its marks, so its centre is a mean and needn't be a level. Weight in a distant band can pull a mark far out, and the centre too.", "Densities of states are of both spins, and are converged to about 5%, except beside narrow peaks and in dips. Those at the Fermi level are averaged over about 0.1 eV, so beside a steep edge they take in its tail.", "The rest of the states lies in shells that aren't named, such as most elements' outer s, or in no orbital, as between the atoms. Most metals' empty p shells aren't projected on, so their neighbours' counts and shares take in part of that weight.", "These states are calculated without spin–orbit coupling, which would split Hf 5d.", "The remaining notes are on the crystal's structure and ground state.", "r²SCAN puts the magnetic metals Cr, Fe and Co too low in energy beside many of their compounds, so one that has been made can seem unstable, most of all where that element is among its competing phases."], "values": {"filled_shells": {"Hf 5d": {"electrons_per_atom": 3.1, "centre_eV": -2.02, "lower_mark_eV": -5.0, "upper_mark_eV": -0.2}, "Zr 4d": {"electrons_per_atom": 3.1, "centre_eV": -1.85, "lower_mark_eV": -4.8, "upper_mark_eV": -0.2}, "Co 3d": {"electrons_per_atom": 8.0, "centre_eV": -1.61, "lower_mark_eV": -2.8, "upper_mark_eV": -0.6}, "Cu 3d": {"electrons_per_atom": 9.6, "centre_eV": -3.55, "lower_mark_eV": -4.1, "upper_mark_eV": -2.6}, "Al 3p": {"electrons_per_atom": 2.5, "centre_eV": -2.9, "lower_mark_eV": -6.3, "upper_mark_eV": -0.5}}, "states_at_the_fermi_level_per_eV_per_atom": 0.69, "mean_states_per_eV_per_atom_in_ranges_from_the_fermi_level": {"−1.5 to 0 eV": 0.87, "−0.3 to 0 eV": 0.94, "0 to 0.3 eV": 0.43, "0 to 1.5 eV": 0.48}, "shares_at_the_fermi_level_percent": {"Zr 4d": 33, "Al 3p": 19, "Hf 5d": 18, "Co 3d": 15, "Cu 3d": 6, "the rest": 9}, "states_at_the_fermi_level_per_eV_per_atom_of_its_element": {"Hf 5d": 1.09, "Zr 4d": 1.02, "Co 3d": 0.96, "Cu 3d": 0.19, "Al 3p": 0.38}}, "structure": {"cell": {"a": 4.023, "b": 11.11, "c": 6.475}, "sites": [["Hf", "2a", 0, 0, 0], ["Zr", "4d", 0, 0.2028, 0.3921], ["Co", "2a", 0, 0, 0.6004], ["Cu", "4e", 0.5, 0.1647, 0.0946], ["Al", "2b", 0.5, 0, 0.355], ["Al", "4e", 0.5, 0.1209, 0.7162]], "relaxed_in": "r²SCAN", "starting_structure": "a calculated one from the Open Quantum Materials Database"}, "ground_state": {"method": "r²SCAN", "program": "our DFT code", "energy_above_hull_meV_per_atom": 4, "magnetic_order": "none"}, "notes_on_the_results": {"notes": ["Within 1.5 eV of the Fermi level the density of states, per eV and atom and averaged over about 0.1 eV, is highest (1.12) at −0.90 eV. It stays above half of that from −2.73 to +0.08 eV, which reaches beyond those 1.5 eV. Within 1.5 eV of the Fermi level it is lowest (0.21) at +0.75 eV."]}, "run_times": {"this_property": ["Our DFT code, r²SCAN single point with density of states (9 atoms, 441 k-points, 2,304-point k-mesh for the density of states): 63 s on 16 vCPUs (AMD EPYC)."]}}